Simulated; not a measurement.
{"formula": "Al4SiC4", "space_group": "P6_3mc", "property": "point defect", "of": {"defect": "Co on Al's site", "site": ["Al", "2a", 0, 0, 0]}, "method": {"name": "r²SCAN supercell at one k-point, searched from several starting structures in PBEsol, corrected for its size, and set against HSE06's band edges", "program": "VASP 6.6.1, with our DFT code for the band edges and the permittivity, and pydefect 0.10.1 for the correction", "known_error": "Twenty-nine levels of Ti to Cu, nearly all in tetrahedral semiconductors, were 0.2 eV from measured ones on average, but both in gaps of over 3.5 eV were 0.8 too high; formation energies were 0.5 eV off for Schottky and Frenkel pairs, nearly all in halides, and a like calculation of neutral oxygen vacancies was 0.8 eV off."}, "notes": ["An electron that might trap itself beside it wasn't sought. Only the nearest neighbours are listed, so longer bonds may be left out.", "The remaining notes are on the crystal's structure and ground state.", "The gap in r²SCAN is typically 20 to 30% too narrow, by our tests."], "caution": "Some of these results are doubtful; see the notes after them.", "values": {"stable_charges": null, "transition_levels": null, "formation_energy_with_fermi_level_at_valence_band_top_eV": null, "formation_energy_with_fermi_level_in_mid_gap_eV": null}, "structure": {"cell": {"a": 3.276, "c": 21.689}, "sites": [["Al", "2a", 0, 0, 0], ["Al", "2b", "1/3", "2/3", 0.0849], ["Al", "2b", "1/3", "2/3", 0.3035], ["Al", "2b", "1/3", "2/3", 0.8956], ["Si", "2a", 0, 0, 0.1858], ["C", "2a", 0, 0, 0.1], ["C", "2a", 0, 0, 0.3488], ["C", "2b", "1/3", "2/3", 0.2132], ["C", "2b", "1/3", "2/3", 0.9836]], "relaxed_in": "r²SCAN", "starting_structure": "a measured one from the Crystallography Open Database"}, "ground_state": {"method": "r²SCAN", "program": "our DFT code", "energy_above_hull_meV_per_atom": 51, "magnetic_order": "none"}, "notes_on_the_results": {"notes": ["Charges from +2 to −2 were calculated, in a supercell of 126 atoms whose images lie 8.7 Å apart. There, at one mean-value k-point, away from Γ, VASP relaxed 29 defect structures with PBEsol, and then, with r²SCAN, the best at each charge that the defect held. A relaxation stops, often at its first step in the second functional, once it is predicted to gain under 4 meV more in the first or 8 meV in the second, and that gain is counted. One that runs out of steps may have up to 50 meV left. The size correction (after Kumagai and Oba) uses a static permittivity of 13.6 to 16.2 by axis. Of three sites it is on the one that is lowest at a charge of 0, by 0.06 and 0.15 eV in PBEsol. Its other charges were started only there, and on another site its levels may differ. Of the four sites that Al has, only three were calculated.", "The band edges are HSE06's, by our DFT code, 1.9 eV apart. Aligned by the mean electrostatic potential, HSE06's valence-band top lies 0.50 eV below r²SCAN's, and its conduction-band bottom 0.03 eV below r²SCAN's, whose gap is 1.47 eV with the supercell's settings. Unless it is said below, a deep level stays put while those edges move, so its depth changes by that edge's shift.", "The defect's levels aren't settled, since at a charge of +2 a run didn't finish or didn't settle.", "The study goes on without counting those runs of the defect, so none of the numbers below is settled. As the Fermi level rises through the gap, the defect's charge goes from +2 to +1, then 0, then −1. (+2/+1) lies 0.31 eV above the valence-band top and 1.63 eV below the conduction-band bottom. (+1/0) lies 1.01 eV above the valence-band top and 0.93 eV below the conduction-band bottom. (0/−1) lies 1.53 eV above the valence-band top and 0.40 eV below the conduction-band bottom.", "At a charge of 0, with two unpaired electrons and 89% of the atoms' spin on one Co, it has 4 C at 1.92 to 2.17 Å, where Al had 4 C at 1.92 to 2.17 Å. At a charge of −1, with three unpaired electrons and 86% of the atoms' spin on one Co, it has 4 C at 1.97 to 2.23 Å, where Al had 4 C at 1.92 to 2.17 Å. At a charge of +1, with one unpaired electron and 84% of the atoms' spin on one Co, it has 4 C at 1.87 to 2.06 Å, where Al had 4 C at 1.92 to 2.17 Å. At a charge of +2, it has 4 C at 1.85 to 1.95 Å, where Al had 4 C at 1.92 to 2.17 Å.", "Formation energy, not settled: 3.34 eV with the Fermi level in mid-gap (2.06 eV at the valence-band top and 2.97 eV at the conduction-band bottom), under the conditions of growth that favour the defect most, with chemical potentials, counted from the elements at 0 K, of −0.69 eV for Co and −0.39 eV for Al, in equilibrium with elemental C, solid Al₄C₃ from the Materials Project and solid CoAl from the Materials Project. These energies put the crystal 51 meV per atom above its competing phases of other formulas, so it is taken as level with them, which narrows the chemical potentials' range or fixes them.", "At a charge of 0 the defect can capture a hole from the valence-band top, which frees 1.01 eV. Its luminescence isn't settled, since its levels aren't, so these numbers are only for information. The atoms then move, by 1.3 amu^½ Å in mass-weighted distance, and give 0.34 eV to phonons, so the emission peaks at 0.67 eV. Of that relaxation, 0.03 eV is the correction for the cell's size, mostly for the ions' polarisation beyond it. The motion and its forces are only those within the cell. By the forces that set off that motion, the phonons' mean energy is 68 meV, and so the Huang–Rhys factor is 5.0. That makes the band 0.35 eV wide at half its height in the cold, and 0.38 eV at 300 K. The two states' parabolas cross 0.33 eV up, which is the classical barrier to capture without light. Any error in HSE06's gap passes into these energies.", "At a charge of +2 at least one starting structure didn't settle, or rearranged the whole cell, and is left out. Where Co has a partly filled d or f shell, its levels are less sure, since r²SCAN misplaces such a shell. At a charge of −2 a state with two unpaired electrons lay lowest in PBEsol, but had some of its charge in a band. So the one that was kept, with no unpaired electrons, may be an excited state, and that charge more stable than it seems.", "The remaining notes are on the crystal's structure and ground state.", "Learned potentials relaxed some other structures of this formula and put them higher, and DFT didn't calculate them, so one may still be lower."]}, "run_times": {"this_property": ["Our DFT code, r²SCAN single point (18 atoms, 98 k-points): 9 s on 4 vCPUs (Intel Xeon).", "Our DFT code, HSE06 single point (18 atoms, 128 k-points): 42 s on 16 vCPUs (AMD EPYC).", "Our DFT code, r²SCAN single point with band energies (18 atoms, 162 k-points, bands at 4 k-points): 12 s on 4 vCPUs (AMD EPYC).", "Our DFT code, r²SCAN DFPT Γ-point phonons, permittivity and Born charges with their ground state (18 atoms, 128 k-points, further k-points of its own for the field's response): 30 s on 16 vCPUs (AMD EPYC).", "pydefect, finite-size charge corrections, 29 runs: 2 to 4 s each on 4 vCPUs (AMD EPYC), summing to 92 s.", "Its runs, timed or not, include those on the perfect crystal, and any on an element, but not those behind its hull of competing phases."]}}